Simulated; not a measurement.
{"material": "amorphous SiO₂/largely crystalline HfO₂ with an oxide layer of 75% Li and 25% Na", "family": "dipole layers between amorphous silica and largely crystalline hafnia", "design": {"dopant": "Li", "codopant": "Na", "share": 25}, "added_cations_1e14_per_cm2": {"Li": 5.44, "Na": 1.81}, "method": "Learned potentials made this structure. NEP89 quenched the two films, and PET-MAD relaxed them, and then, with every mass set to 25 u, melted the middle of the stack at 5000 K, held it at 3200 K for 4.5 ps, cooled it to 1400 K in 9 ps and then to 100 K, and relaxed it. r²SCAN at 500 eV (PAW, Γ point, dipole correction) then relaxed it for up to 12 steps, towards 0.12 eV/Å. Atoms tagged 0 stayed where the potentials put them, and those tagged 2 moved as one body. The undoped stacks' and crystalline oxides' values were calculated beforehand in the DFT code, with the same PAW files. A threshold shift is the vacuum step of a blank, which is the same stack with a layer of HfO₂, less this stack's.", "check_against_measurements": "This method missed its check: for six elements, differences between mean shifts were 0.32 V off, where 0.25 was allowed and predicting no change gives 0.44. That supports a large change's direction, and not its size. The other quantities are unchecked. No measured shift was compared for Li. No measured shift was compared for Na.", "limits": "There is no silicon channel, gate metal or fixed charge, and the layer was put at the interface by hand. The potentials have no explicit long-range electrostatics. PET-MAD's energies favour large dipoles more than r²SCAN's do, so it probably exaggerates differences between layers. The slab's free faces can set its gap. The melt's height is fixed by an assumed volume for each oxide, which the added thickness mostly repeats.", "note": "This is one small glass. Its step scatters from glass to glass by 0.6 to 1.2 V, depending on the layer, so only the mean of many is a prediction. A state's shares are as the DFT code divides it among the atoms, and another division would give other shares.", "zero_of_the_shifts": "The blank only adds HfO₂ to HfO₂, which should shift nothing, yet its vacuum step lies 0.26 ± 0.05 V from that of the stack with no layer, for an unknown cause. So the zero of these shifts is unsure by about that much, and those from the blank were mostly more negative than the measured ones.", "threshold_shift_of_all_cells_V": {"mean": -1.028, "standard_error": 0.078, "cells": 127, "mean_from_the_stack_with_no_layer": -0.762}, "r2SCAN": {"vacuum_step_hafnia_less_silica_eV": -0.353, "slab_gap_eV": 3.77, "highest_filled_state_shares": {"O": 0.95, "Si": 0.0, "Hf": 0.04, "Li": 0.0, "Na": 0.0}, "lowest_empty_state_shares": {"O": 0.4, "Si": 0.0, "Hf": 0.59, "Li": 0.01, "Na": 0.0}, "threshold_shift_V": -0.654, "largest_force_left_eV_per_angstrom": 0.116, "dopants": {"Li": {"effective_coordination_number": 2.95, "oxygen_bond_angstrom": 2.014, "share_of_its_oxygens_on_Si": 0.61, "share_of_its_oxygens_on_Hf": 0.61}, "Na": {"effective_coordination_number": 3.39, "oxygen_bond_angstrom": 2.442, "share_of_its_oxygens_on_Si": 0.62, "share_of_its_oxygens_on_Hf": 0.75}}, "Si_O_Si_bridges": 40, "oxygens_on_one_Si": 16, "O_O_bonds": 0}, "structure_from_the_learned_potentials": {"cell_angstrom": [10.5, 10.5, 28.0], "elements": "O Si O Si O O O O O O Si O Si O O O O Si O Si O O O Si O O Si O O O O Si Si Si O O Si O Si O O O O O O O Si Si Si O Si O Si Si O Si O O O O Si O Si Si O O O O O O Si O O Hf O O Hf Hf Hf Hf O Hf O O Hf O Hf Hf Hf Hf O Hf O O O Hf O O Hf Hf O O O O O O O O O O O Hf Hf O O O O O Hf O Hf Hf O Hf Hf O O O Hf O O O O O O O Hf O O O O O O O Li Li Li Li Li O Na O Na Li O O", "tags": "011100111010010010100100011001100000111000110001110100000111101111111011211212222112122221111221122112222122121211212221211211122221121111121211111111111111", "positions_angstrom": [[3.092, 1.121, 7.798], [6.734, 1.995, 16.163], [5.185, 5.325, 10.18], [3.308, 2.908, 12.503], [2.183, 6.984, 6.007], [3.866, 6.94, 8.048], [1.332, 2.004, 9.894], [6.857, 9.02, 12.444], [1.903, 2.694, 14.964], [9.058, 6.115, 8.716], [1.37, 9.512, 10.884], [5.565, 9.463, 7.64], [1.804, 0.98, 8.764], [10.491, 5.756, 10.663], [3.583, 2.873, 5.984], [0.832, 9.074, 6.645], [9.023, 1.997, 10.655], [8.568, 6.41, 7.206], [0.933, 8.014, 10.572], [7.041, 9.083, 8.201], [3.903, 4.361, 8.281], [3.549, 0.059, 14.245], [1.005, 6.893, 8.319], [4.42, 4.039, 6.767], [9.868, 6.897, 6.316], [5.166, 7.895, 10.762], [5.521, 3.886, 10.93], [9.535, 0.22, 5.637], [8.294, 2.97, 8.267], [1.508, 7.967, 14.92], [2.272, 1.735, 12.334], [8.001, 0.454, 6.17], [0.483, 0.132, 6.372], [3.167, 1.306, 6.193], [6.786, 10.088, 5.432], [8.024, 4.979, 6.583], [5.733, 3.537, 13.932], [7.922, 7.018, 10.992], [8.892, 5.925, 10.307], [7.524, 7.674, 7.448], [7.779, 2.079, 5.992], [0.487, 0.898, 7.819], [7.194, 9.141, 9.768], [2.218, 9.377, 12.228], [7.997, 10.326, 7.699], [5.934, 3.531, 6.974], [3.774, 6.914, 6.403], [8.069, 3.035, 9.91], [1.791, 6.6, 15.705], [2.234, 10.041, 9.551], [7.532, 3.424, 6.915], [4.105, 3.145, 11.123], [3.947, 5.738, 9.154], [5.308, 9.598, 6.043], [4.627, 8.132, 5.691], [0.841, 7.464, 6.795], [4.285, 0.281, 5.625], [6.454, 2.852, 10.105], [0.016, 10.385, 10.968], [1.127, 5.3, 14.943], [1.381, 3.916, 14.057], [4.343, 5.45, 5.939], [1.146, 6.604, 9.901], [6.723, 8.217, 11.091], [8.255, 4.489, 10.577], [5.381, 4.83, 14.841], [3.452, 6.391, 16.059], [2.656, 6.0, 10.124], [0.099, 3.42, 13.181], [1.712, 0.873, 5.56], [4.916, 6.386, 15.109], [6.052, 7.021, 16.095], [3.748, 3.145, 20.561], [0.347, 1.791, 11.854], [2.938, 2.939, 17.3], [8.948, 8.391, 22.516], [1.736, 9.842, 14.144], [10.245, 3.14, 22.144], [2.334, 8.392, 21.043], [4.997, 3.14, 22.145], [6.468, 10.14, 20.753], [8.427, 10.187, 18.159], [5.172, 2.415, 16.469], [8.997, 6.639, 20.558], [1.045, 10.314, 18.102], [8.948, 1.393, 22.515], [10.245, 6.64, 22.143], [10.246, 10.139, 22.145], [7.582, 1.39, 21.04], [1.21, 3.28, 18.295], [2.519, 8.54, 18.877], [4.513, 3.273, 18.428], [5.068, 5.294, 18.197], [8.997, 10.139, 20.558], [3.699, 8.393, 22.519], [6.706, 6.635, 18.021], [1.734, 0.265, 16.183], [3.698, 4.897, 22.52], [2.332, 4.893, 21.044], [3.419, 6.712, 18.355], [4.394, 2.596, 13.729], [0.889, 4.89, 22.566], [3.698, 1.394, 22.518], [8.948, 4.892, 22.516], [1.22, 6.642, 20.755], [5.266, 1.495, 18.936], [8.999, 3.141, 20.557], [6.142, 8.39, 22.564], [2.589, 4.299, 12.984], [6.47, 3.14, 20.755], [7.123, 0.458, 16.56], [4.996, 10.14, 22.145], [3.431, 1.432, 15.701], [7.53, 8.398, 18.835], [6.141, 1.39, 22.566], [4.62, 7.245, 13.816], [1.219, 3.141, 20.756], [1.22, 10.142, 20.756], [7.583, 4.89, 21.04], [7.994, 1.452, 18.964], [2.332, 1.392, 21.044], [10.051, 6.742, 18.519], [10.248, 8.76, 18.607], [7.582, 8.391, 21.041], [4.413, 10.234, 18.638], [2.616, 4.833, 18.982], [4.294, 10.343, 16.723], [3.748, 10.142, 20.56], [4.996, 6.64, 22.144], [6.469, 6.64, 20.753], [3.748, 6.643, 20.56], [8.654, 6.513, 17.219], [9.832, 0.117, 16.94], [0.89, 8.391, 22.568], [7.597, 4.894, 18.963], [2.68, 0.877, 18.851], [8.803, 3.28, 18.419], [10.276, 3.209, 16.923], [0.32, 1.588, 18.884], [0.89, 1.39, 22.568], [1.317, 6.623, 17.283], [6.141, 4.889, 22.566], [5.012, 8.016, 18.296], [7.603, 3.168, 16.843], [0.171, 1.523, 15.723], [9.506, 0.58, 9.432], [4.282, 6.784, 12.035], [5.529, 9.003, 16.254], [4.147, 8.934, 9.532], [0.184, 0.508, 13.541], [9.094, 4.623, 15.5], [6.109, 4.124, 12.444], [8.757, 9.979, 12.847], [5.048, 9.044, 13.172], [10.383, 4.737, 18.919], [6.837, 2.502, 14.542]]}, "structure_after_r2SCAN": {"cell_angstrom": [10.5, 10.5, 28.0], "elements": "O Si O Si O O O O O O Si O Si O O O O Si O Si O O O Si O O Si O O O O Si Si Si O O Si O Si O O O O O O O Si Si Si O Si O Si Si O Si O O O O Si O Si Si O O O O O O Si O O Hf O O Hf Hf Hf Hf O Hf O O Hf O Hf Hf Hf Hf O Hf O O O Hf O O Hf Hf O O O O O O O O O O O Hf Hf O O O O O Hf O Hf Hf O Hf Hf O O O Hf O O O O O O O Hf O O O O O O O Li Li Li Li Li O Na O Na Li O O", "tags": "011100111010010010100100011001100000111000110001110100000111101111111011211212222112122221111221122112222122121211212221211211122221121111121211111111111111", "positions_angstrom": [[3.092, 1.121, 7.798], [6.9, 2.084, 15.83], [5.216, 5.392, 10.126], [3.298, 2.931, 12.327], [2.183, 6.984, 6.007], [3.866, 6.94, 8.048], [1.38, 2.043, 9.874], [6.985, 9.143, 12.44], [1.994, 2.833, 14.744], [9.058, 6.115, 8.716], [1.374, 9.498, 10.796], [5.565, 9.463, 7.64], [1.804, 0.98, 8.764], [10.514, 5.72, 10.644], [3.583, 2.873, 5.984], [0.832, 9.074, 6.645], [8.947, 1.952, 10.666], [8.568, 6.41, 7.206], [0.882, 8.006, 10.56], [7.041, 9.083, 8.201], [3.903, 4.361, 8.281], [3.687, 0.156, 13.983], [1.005, 6.893, 8.319], [4.42, 4.039, 6.767], [9.868, 6.897, 6.316], [5.314, 8.041, 10.681], [5.516, 3.907, 10.798], [9.535, 0.22, 5.637], [8.294, 2.97, 8.267], [1.633, 8.117, 14.668], [2.28, 1.732, 12.253], [8.001, 0.454, 6.17], [0.483, 0.132, 6.372], [3.167, 1.306, 6.193], [6.786, 10.088, 5.432], [8.024, 4.979, 6.583], [5.781, 3.615, 13.738], [7.976, 7.027, 11.013], [8.916, 5.918, 10.307], [7.524, 7.674, 7.448], [7.779, 2.079, 5.992], [0.487, 0.898, 7.819], [7.385, 9.193, 9.756], [2.335, 9.399, 12.06], [7.997, 10.326, 7.699], [5.934, 3.531, 6.974], [3.774, 6.914, 6.403], [8.068, 3.027, 9.887], [1.91, 6.738, 15.418], [2.235, 10.012, 9.47], [7.532, 3.424, 6.915], [4.112, 3.143, 10.955], [3.947, 5.738, 9.154], [5.308, 9.598, 6.043], [4.627, 8.132, 5.691], [0.841, 7.464, 6.795], [4.285, 0.281, 5.625], [6.445, 2.867, 9.996], [0.055, 10.397, 10.893], [1.226, 5.462, 14.653], [1.422, 4.028, 13.835], [4.343, 5.45, 5.939], [1.149, 6.602, 9.898], [6.861, 8.303, 11.108], [8.277, 4.478, 10.559], [5.477, 4.912, 14.655], [3.565, 6.511, 15.765], [2.675, 6.027, 10.13], [0.106, 3.501, 13.039], [1.712, 0.873, 5.56], [5.029, 6.485, 14.838], [6.173, 7.16, 15.779], [3.853, 3.316, 20.204], [0.318, 1.805, 11.75], [3.143, 3.1, 17.002], [9.053, 8.563, 22.158], [1.847, 9.984, 13.926], [10.35, 3.312, 21.786], [2.439, 8.564, 20.685], [5.102, 3.312, 21.788], [6.574, 10.312, 20.396], [8.589, 10.32, 17.864], [5.359, 2.537, 16.176], [9.102, 6.811, 20.2], [1.152, 10.487, 17.78], [9.053, 1.565, 22.158], [10.35, 6.811, 21.786], [10.351, 10.311, 21.787], [7.687, 1.562, 20.682], [1.369, 3.455, 17.921], [2.647, 8.74, 18.517], [4.707, 3.41, 18.125], [5.193, 5.469, 17.89], [9.102, 10.311, 20.201], [3.804, 8.565, 22.162], [6.836, 6.782, 17.699], [1.887, 0.422, 15.906], [3.804, 5.069, 22.162], [2.438, 5.065, 20.686], [3.54, 6.869, 18.03], [4.419, 2.699, 13.554], [0.994, 5.062, 22.208], [3.804, 1.565, 22.161], [9.054, 5.064, 22.159], [1.325, 6.814, 20.397], [5.377, 1.603, 18.618], [9.104, 3.312, 20.2], [6.247, 8.561, 22.206], [2.592, 4.353, 12.709], [6.575, 3.312, 20.397], [7.288, 0.526, 16.126], [5.101, 10.311, 21.787], [3.589, 1.583, 15.413], [7.649, 8.56, 18.495], [6.246, 1.562, 22.209], [4.713, 7.299, 13.528], [1.325, 3.312, 20.399], [1.325, 10.314, 20.398], [7.688, 5.062, 20.683], [8.081, 1.602, 18.598], [2.437, 1.564, 20.687], [10.173, 6.886, 18.2], [10.354, 8.927, 18.288], [7.687, 8.563, 20.683], [4.523, 10.34, 18.306], [2.72, 5.022, 18.631], [4.453, 10.502, 16.407], [3.853, 10.314, 20.203], [5.101, 6.812, 21.786], [6.574, 6.812, 20.396], [3.854, 6.815, 20.202], [8.787, 6.672, 16.886], [9.946, 0.248, 16.585], [0.996, 8.563, 22.21], [7.721, 5.017, 18.598], [2.749, 1.068, 18.532], [8.98, 3.402, 18.063], [10.451, 3.448, 16.552], [0.356, 1.803, 18.493], [0.996, 1.562, 22.21], [1.439, 6.789, 16.987], [6.246, 5.061, 22.208], [5.133, 8.18, 17.964], [7.814, 3.244, 16.453], [0.299, 1.692, 15.354], [9.004, 0.158, 9.827], [4.402, 6.818, 11.806], [5.661, 9.157, 15.921], [4.158, 9.075, 9.566], [0.191, 0.593, 13.451], [9.2, 4.839, 15.163], [6.12, 4.212, 12.269], [8.431, 10.305, 13.765], [4.993, 9.183, 12.952], [10.515, 4.895, 18.59], [6.922, 2.548, 14.204]]}, "run_times": ["melt and quench of 2 cells with the learned potential PET-MAD, 64 runs (156 atoms): 2,222 to 4,991 s each on 4 vCPUs (AMD EPYC, Intel Xeon).", "r²SCAN relaxation, 127 runs (156 atoms): 95 to 758 s each on 16 vCPUs (AMD EPYC, Intel Xeon).", "HSE06 single point, 4 runs (156 atoms): 324 to 595 s each on 16 vCPUs (AMD EPYC, Intel Xeon)."]}